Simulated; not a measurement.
{"formula": "Ca2LuRuO6", "space_group": "P2_1/c", "property": "surface energy and band edges", "of": {"face": "(0 0 1)", "terminations": ["O, with 2 Ca at 0.12 Å beneath it as cut", "2 O, with LuRu at 0.43 Å beneath it as cut"]}, "method": {"name": "r²SCAN on a slab, with HSE06 for the band edges that are marked so", "program": "dft"}, "notes": ["The cut breaks 19.1 Ca–O (2.35 to 2.82 Å), 3.2 Lu–O (2.18 Å) and 3.2 Ru–O (1.96 Å) bonds per nm², for the two new faces together.", "The slab's two sides differ, so its energy and stress are their means, and any pair of numbers is in the order of the terminations.", "The slab is bare and stoichiometric. A learned potential (PET-OMat) chose its cut and starting positions, from which r²SCAN relaxed it, with its middle held.", "The remaining notes are on the crystal's structure and ground state.", "r²SCAN can choose the wrong magnetic order, or give one to a crystal that really has none."], "caution": "Some of these results are doubtful; see the notes after them.", "values": {"mean_surface_energy_J_per_m2": null, "ionisation_energy_eV": null, "electron_affinity_eV": null}, "structure": {"cell": {"a": 5.507, "b": 5.71, "c": 9.599, "beta": 124.59}, "sites": [["Ca", "4e", 0.2649, 0.056, 0.7494], ["Lu", "2a", 0, 0, 0], ["Ru", "2d", 0.5, 0, 0.5], ["O", "4e", 0.1609, 0.0386, 0.2651], ["O", "4e", 0.2659, 0.6888, 0.0523], ["O", "4e", 0.3746, 0.2156, 0.0578]], "relaxed_in": "r²SCAN", "starting_structure": "a calculated one from the Open Quantum Materials Database", "slab": {"atoms": 60, "thickness_A": 23.7, "surface_cell": {"a": 5.51, "b": 5.71, "gamma": 90.0}}}, "ground_state": {"method": "r²SCAN", "program": "dft", "energy_above_hull_meV_per_atom": 0, "magnetic_order": "antiferromagnetic"}, "notes_on_the_results": {"notes": ["The slab, or the cell that it's set against, may not have kept the crystal's state of spins and orbitals, since the slab has under a quarter of that cell's gap. So its figures are unreliable, and none is given as a value.", "The remaining notes are on the crystal's structure and ground state.", "Learned potentials relaxed some other structures of this formula and put them higher, and DFT didn't calculate them, so one may still be lower.", "Without a U, the gap in r²SCAN of a compound with moments on an open d shell can be several times too narrow.", "The ground state leaves out spin–orbit coupling, which is strong on Ru, and can change or remove the moments, and with them the order and any gap."], "on_the_method": {"known_error": "None applies, since it gives no value."}}, "run_times": {"this_property": ["The learned potential PET-OMat, first guess at the structure, which DFT may not use (20 atoms): 13 s on 4 vCPUs (AMD EPYC).", "The learned potential PET-OMat, screening and relaxations of candidate slabs, 3 runs (at most 96 atoms): from 97 s (1 face) to 6.1 min (14 faces) on 16 vCPUs, summing to 9.6 min.", "r²SCAN single point, 14 runs (spin-polarised): from 10 s (20 atoms, 60 k-points) to 2.7 min (60 atoms, 30 k-points, cell with vacuum) on 16 vCPUs (AMD EPYC), summing to 12 min.", "r²SCAN relaxation in a fixed cell, 6 runs (spin-polarised, cell with vacuum): from 58 s (40 atoms, 9 k-points, 7 steps) to 2.3 min (60 atoms, 9 k-points, 7 steps) on 16 vCPUs, summing to 8.8 min.", "r²SCAN single point with band energies, 4 runs (spin-polarised): from 10 s (20 atoms, 36 k-points, bands at 1 k-point) to 4.6 min (60 atoms, 30 k-points, bands at 38 k-points, cell with vacuum) on 16 vCPUs (AMD EPYC), summing to 12 min.", "HSE06 single point with band energies (20 atoms, 36 k-points, bands at 6 k-points, spin-polarised): 65 s on 16 vCPUs (AMD EPYC).", "HSE06 single point, 3 runs (40 atoms, spin-polarised, cell with vacuum): from 2.0 min (6 k-points) to 2.7 min (9 k-points) on 16 vCPUs (AMD EPYC), summing to 7.0 min.", "Together these used 13 vCPU-hours.", "These runs were for 3 cuts of its faces together."]}}